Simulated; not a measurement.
{"formula": "Ti2SnS4", "space_group": "C2/m", "property": "orbital make-up of the electronic states", "method": {"name": "r²SCAN, with Löwdin's projections of the states", "program": "our DFT code", "known_error": "In our tests on 61 crystals, our DFT code and VASP agreed within 0.05 eV on a centre and 1 point on a share nine times in ten, but another choice of orbitals often changes a share by 10 to 60% of itself, and typically moves a centre by 0.1 eV, or by 0.3 for an early metal's d and 0.7 for a metal's p."}, "notes": ["Our DFT code projects the states on free atoms' orbitals, made orthogonal by Löwdin's method, and our own script averages over energy, so counts and shares are approximate.", "A shell's centre is the mean energy of the middle 80% of its filled states, over all its element's atoms, and its marks are the means around their 10% and 90% points. Its count includes its share of the bonds, so a formally empty shell has one too.", "Energies are from the Fermi level, and states are counted down to −17 eV. A shell may have gaps between its marks, so its centre is a mean and needn't be a level. Weight in a distant band can pull a mark far out, and the centre too.", "Densities of states are of both spins, and are converged to about 5%, except beside narrow peaks and in dips. Those at the Fermi level are averaged over about 0.1 eV, so beside a steep edge they take in its tail.", "The rest of the states lies in shells that aren't named, such as most elements' outer s, or in no orbital, as between the atoms. Most metals' empty p shells aren't projected on, so their neighbours' counts and shares take in part of that weight.", "These states are calculated without spin–orbit coupling, which would split Sn 5p."], "values": {"filled_shells": {"Ti 3d": {"electrons_per_atom": 2.7, "centre_eV": -3.3, "lower_mark_eV": null, "upper_mark_eV": -0.3}, "Sn 5s": {"electrons_per_atom": 1.9, "centre_eV": -6.43, "lower_mark_eV": -9.5, "upper_mark_eV": -2.2}, "Sn 5p": {"electrons_per_atom": 1.7, "centre_eV": null, "lower_mark_eV": null, "upper_mark_eV": -0.5}, "S 3p": {"electrons_per_atom": 4.6, "centre_eV": -4.02, "lower_mark_eV": -6.0, "upper_mark_eV": -2.2}}, "states_at_the_fermi_level_per_eV_per_atom": 0.45, "mean_states_per_eV_per_atom_in_ranges_from_the_fermi_level": {"−1.5 to 0 eV": 0.23, "−0.3 to 0 eV": 0.42, "0 to 0.3 eV": 0.57, "0 to 1.5 eV": 0.9}, "shares_at_the_fermi_level_percent": {"Ti 3d": 73, "Sn 5p": 11, "S 3p": 10, "Sn 5s": 1, "the rest": 5}, "states_at_the_fermi_level_per_eV_per_atom_of_its_element": {"Ti 3d": 1.16, "Sn 5s": 0.027, "Sn 5p": 0.36, "S 3p": 0.081}}, "structure": {"cell": {"a": 15.456, "b": 3.415, "c": 5.973, "beta": 110.14}, "sites": [["Ti", "4i", 0.2531, 0, 0.2499], ["Sn", "2a", 0, 0, 0], ["S", "4i", 0.1497, 0, 0.8298], ["S", "4i", 0.3478, 0, 0.6716]], "relaxed_in": "r²SCAN", "starting_structure": "a calculated one from the Open Quantum Materials Database"}, "ground_state": {"method": "r²SCAN", "program": "our DFT code", "energy_above_hull_meV_per_atom": 64, "magnetic_order": "none"}, "notes_on_the_results": {"notes": ["Part of Sn 5p lies far down, among the s bands, which pull its lower mark down to −13.0 eV, and can pull its centre too, which comes out at −4.88 eV, so neither is given as a value.", "Part of Ti 3d lies far down, among the s bands, which pull its lower mark down to −8.3 eV, so that isn't given as a value.", "Within 1.5 eV of the Fermi level the density of states, per eV and atom and averaged over about 0.1 eV, is highest (1.56) at the upper end of that range. Within 1.5 eV of the Fermi level it is lowest (0.091) at −1.05 eV."]}, "run_times": {"this_property": ["Our DFT code, r²SCAN single point with density of states (7 atoms, 847 k-points, 4,800-point k-mesh for the density of states): 43 s on 16 vCPUs (AMD EPYC)."]}}